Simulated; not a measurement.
{"formula": "Ag3Cr(NH3)6(CN)6·2H2O", "space_group": "P-1", "property": "electric field gradients and quadrupole couplings", "method": {"name": "r²SCAN+rVV10", "program": "dft", "known_error": "In our tests on 74 crystals, none a known magnet or with a U, 83 quadrupole couplings lay typically 10% from the measured ones, but small ones can be far off, and in four salts with nearly degenerate d orbitals Fe's Mössbauer splittings were mostly 1.6 to 3 times too large."}, "notes": ["The gradients are for atoms at rest. Vzz is the tensor's principal value of largest size. A coupling is the size of eQVzz/h, for the isotope's tabulated quadrupole moment Q (Stone, IAEA, INDC(NDS)-0833, 2021). A site's number counts its element's sites in the structure's order.", "The gradients are those of the magnetic state, whose order, uneven filling of the orbitals or slight distortion can give a site a gradient or an asymmetry that the structure's symmetry forbids. Where it makes a site's atoms differ, the largest is given. An NQR line leaves out the hyperfine field of that order, which would split it.", "Our tests had no ²H, and no ¹⁴N in a molecule. Where water or a CH₃, NH₃ or NH₄ group turns, a measured coupling is an average, and can be far smaller.", "The remaining notes are on the crystal's structure and ground state.", "Without a U, the gap in r²SCAN+rVV10 of a compound with moments on an open d shell can be several times too narrow.", "r²SCAN+rVV10 can choose the wrong magnetic order, or give one to a crystal that really has none."], "caution": "Some of these results are doubtful; see the notes after them.", "values": {"sites": {"Ag1": {"Vzz_1e21_V_per_m2": -33.5, "asymmetry": 0.21}, "Ag2": {"Vzz_1e21_V_per_m2": -31.9, "asymmetry": 0.24}, "Cr": {"Vzz_1e21_V_per_m2": -0.95, "asymmetry": 0.4, "isotope": "53Cr", "quadrupole_coupling_size_MHz": 3.46, "highest_NQR_line_MHz": 1.78}, "C1": {"Vzz_1e21_V_per_m2": -6.15, "asymmetry": 0.02}, "C2": {"Vzz_1e21_V_per_m2": -6.29, "asymmetry": 0.03}, "C3": {"Vzz_1e21_V_per_m2": -6.32, "asymmetry": 0.02}, "O": {"Vzz_1e21_V_per_m2": -14.2, "asymmetry": 0.82, "isotope": "17O", "quadrupole_coupling_size_MHz": 8.8, "highest_NQR_line_MHz": 2.4}, "N1": {"Vzz_1e21_V_per_m2": -4.52, "asymmetry": 0.18, "Vzz_axis": "at 69° to the line to its nearest atom, an H", "isotope": "14N", "quadrupole_coupling_size_MHz": 2.23, "highest_NQR_line_MHz": 1.77}, "N2": {"Vzz_1e21_V_per_m2": -8.6, "asymmetry": 0.02, "Vzz_axis": "towards a neighbouring C", "isotope": "14N", "quadrupole_coupling_size_MHz": 4.25, "highest_NQR_line_MHz": 3.21}, "N3": {"Vzz_1e21_V_per_m2": -4.71, "asymmetry": 0.2, "Vzz_axis": "at 70° to the line to its nearest atom, an H", "isotope": "14N", "quadrupole_coupling_size_MHz": 2.33, "highest_NQR_line_MHz": 1.86}, "N4": {"Vzz_1e21_V_per_m2": -4.41, "asymmetry": 0.09, "Vzz_axis": "at 67° to the line to its nearest atom, an H", "isotope": "14N", "quadrupole_coupling_size_MHz": 2.18, "highest_NQR_line_MHz": 1.68}, "N5": {"Vzz_1e21_V_per_m2": -7.94, "asymmetry": 0.02, "Vzz_axis": "towards a neighbouring C", "isotope": "14N", "quadrupole_coupling_size_MHz": 3.92, "highest_NQR_line_MHz": 2.96}, "N6": {"Vzz_1e21_V_per_m2": -8.34, "asymmetry": 0.04, "Vzz_axis": "towards a neighbouring C", "isotope": "14N", "quadrupole_coupling_size_MHz": 4.12, "highest_NQR_line_MHz": 3.13}, "H1": {"Vzz_1e21_V_per_m2": 3.12, "asymmetry": 0.06, "isotope": "2H", "quadrupole_coupling_size_MHz": 0.216, "highest_NQR_line_MHz": 0.165}, "H2": {"Vzz_1e21_V_per_m2": 3.03, "asymmetry": 0.07, "isotope": "2H", "quadrupole_coupling_size_MHz": 0.209, "highest_NQR_line_MHz": 0.16}, "H3": {"Vzz_1e21_V_per_m2": 3.25, "asymmetry": 0.05, "isotope": "2H", "quadrupole_coupling_size_MHz": 0.224, "highest_NQR_line_MHz": 0.171}, "H4": {"Vzz_1e21_V_per_m2": 3.46, "asymmetry": 0.05, "isotope": "2H", "quadrupole_coupling_size_MHz": 0.239, "highest_NQR_line_MHz": 0.183}, "H5": {"Vzz_1e21_V_per_m2": 3.44, "asymmetry": 0.06, "isotope": "2H", "quadrupole_coupling_size_MHz": 0.238, "highest_NQR_line_MHz": 0.182}, "H6": {"Vzz_1e21_V_per_m2": 3.32, "asymmetry": 0.05, "isotope": "2H", "quadrupole_coupling_size_MHz": 0.229, "highest_NQR_line_MHz": 0.175}, "H7": {"Vzz_1e21_V_per_m2": 3.41, "asymmetry": 0.11, "isotope": "2H", "quadrupole_coupling_size_MHz": 0.235, "highest_NQR_line_MHz": 0.183}, "H8": {"Vzz_1e21_V_per_m2": 3.48, "asymmetry": 0.05, "isotope": "2H", "quadrupole_coupling_size_MHz": 0.241, "highest_NQR_line_MHz": 0.183}, "H9": {"Vzz_1e21_V_per_m2": 3.32, "asymmetry": 0.06, "isotope": "2H", "quadrupole_coupling_size_MHz": 0.23, "highest_NQR_line_MHz": 0.176}, "H10": {"Vzz_1e21_V_per_m2": 4.26, "asymmetry": 0.1, "isotope": "2H", "quadrupole_coupling_size_MHz": 0.294, "highest_NQR_line_MHz": 0.228}, "H11": {"Vzz_1e21_V_per_m2": 3.19, "asymmetry": 0.05, "isotope": "2H", "quadrupole_coupling_size_MHz": 0.221, "highest_NQR_line_MHz": 0.168}}}, "structure": {"cell": {"a": 6.945, "b": 7.824, "c": 8.831, "alpha": 88.46, "beta": 88.83, "gamma": 74.87}, "sites": [["Ag", "1a", 0, 0, 0], ["Ag", "2i", 0.4431, 0.8051, 0.9742], ["Cr", "1g", 0, 0.5, 0.5], ["C", "2i", 0.0883, 0.2167, 0.0622], ["C", "2i", 0.3846, 0.9349, 0.7686], ["C", "2i", 0.4654, 0.6737, 0.1798], ["O", "2i", 0.1551, 0.9798, 0.3758], ["N", "2i", 0.0138, 0.3514, 0.7007], ["N", "2i", 0.1487, 0.334, 0.1005], ["N", "2i", 0.1453, 0.6677, 0.6002], ["N", "2i", 0.2721, 0.3415, 0.429], ["N", "2i", 0.3458, 0.0041, 0.6508], ["N", "2i", 0.4765, 0.605, 0.299], ["H", "2i", 0.0627, 0.5726, 0.2137], ["H", "2i", 0.0516, 0.7879, 0.6276], ["H", "2i", 0.0433, 0.7555, 0.3105], ["H", "2i", 0.1563, 0.3016, 0.7369], ["H", "2i", 0.2507, 0.6937, 0.5277], ["H", "2i", 0.2576, 0.2889, 0.3267], ["H", "2i", 0.2199, 0.9883, 0.4721], ["H", "2i", 0.2194, 0.6135, 0.6954], ["H", "2i", 0.3342, 0.2393, 0.5015], ["H", "2i", 0.2643, 0.9555, 0.3032], ["H", "2i", 0.3724, 0.4153, 0.4106]], "relaxed_in": "r²SCAN+rVV10", "starting_structure": "a calculated one from the Materials Cloud three-dimensional crystals database, as copied in the data set Massive Atomic Diversity"}, "ground_state": {"method": "r²SCAN+rVV10", "program": "dft", "energy_above_hull_meV_per_atom": 151, "magnetic_order": "ferromagnetic", "kind_of_order_is_decided_in_this_method": false}, "notes_on_the_results": {"notes": ["By Löwdin's projections, N2's p orbital along the axis of Vzz holds 1.49 electrons, and the two across it 1.16 each on average; N5's p orbital along the axis of Vzz holds 1.48 electrons, and the two across it 1.18 each on average; N6's p orbital along the axis of Vzz holds 1.49 electrons, and the two across it 1.17 each on average. These counts move charge from anions to cations, so they compare only between sites with like neighbours, and to about 0.03 electron. In our tests such counts followed large changes of a gradient, but not always those of about 10%.", "Where the asymmetry is near 1, Vzz's sign and axis say little.", "The remaining notes are on the crystal's structure and ground state.", "The crystal's relaxation moved far from the starting structure.", "The magnetic order is undecided, since the lowest states are too close to rank with confidence."]}, "run_times": {"this_property": ["r²SCAN+rVV10 single point with electric field gradients (46 atoms, 96 k-points, spin-polarised): 70 s on 16 vCPUs (AMD EPYC).", "r²SCAN+rVV10 single point (46 atoms, 96 k-points, spin-polarised): 88 s on 16 vCPUs (AMD EPYC).", "Together these used 42 vCPU-minutes."]}}